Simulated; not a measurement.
{"formula": "KCuHfS3", "space_group": "Cmcm", "property": "band gap under pressure", "method": {"name": "r²SCAN, from cells of slightly less and more volume with the shape and atoms relaxed, at 0 K", "program": "dft", "known_error": "In our tests of r²SCAN on nine mostly stiff crystals without moments, the gap's dE/d ln V was on average 1.0 eV from the measured one and its dE/dP 7 meV per GPa, though a soft crystal's error per GPa can be many times that."}, "notes": ["The slopes leave out spin–orbit coupling, which can change them.", "The remaining notes are on the crystal's structure and ground state.", "r²SCAN puts Cu's and Ag's filled d levels too high, so such a compound's gap is typically 0.6 to 1.1 eV too narrow, and can close."], "caution": "Some of these results are doubtful; see the notes after them.", "values": {"gap_slope_with_pressure_meV_per_GPa": -13.1, "gap_slope_with_log_volume_eV": 0.53, "least_direct_gap_slope_with_log_volume_eV": 0.09, "hydrostatic_bulk_modulus_GPa": 40.6}, "structure": {"cell": {"a": 3.724, "b": 14.103, "c": 9.748}, "sites": [["K", "4c", 0, 0.2556, 0.25], ["Cu", "4c", 0, 0.5358, 0.25], ["Hf", "4a", 0, 0, 0], ["S", "4c", 0, 0.9378, 0.25], ["S", "8f", 0, 0.3794, 0.5517]], "relaxed_in": "r²SCAN", "starting_structure": "a calculated one from the Materials Project"}, "ground_state": {"method": "r²SCAN", "program": "dft", "energy_above_hull_meV_per_atom": 0, "band_gap_eV": 0.98, "band_gap_with_spin_orbit_eV": 0.98, "magnetic_order": "none"}, "notes_on_the_results": {"notes": ["With 2% less and more volume (steps of 0.02 in ln V), and the shape and atoms relaxed, the pressure changes by +0.86 and −0.77 GPa, which is a bulk modulus of 40.6 GPa. Each 1% of volume changes a by 0.19%, b by 0.64% and c by 0.17%.", "The r²SCAN gap changes by −11 meV when squeezed and by +10 meV when stretched, so dE/d ln V is 0.53 eV and dE/dP is −13.1 meV per GPa.", "The least direct gap changes by −2 meV when squeezed and by +2 meV when stretched, so its dE/d ln V is 0.09 eV and its dE/dP is −2.2 meV per GPa.", "A slope of under 1 eV in the volume is within the method's error, so even its sign is unsure."]}, "run_times": {"this_property": ["r²SCAN relaxation in a fixed cell, 6 runs (12 atoms, 160 k-points): from 11 s (3 steps) to 31 s (4 steps) on 16 vCPUs (AMD EPYC), summing to 1.8 min.", "r²SCAN single point with band energies, 3 runs (12 atoms, 120 k-points): from 23 s (bands at 26 k-points) to 25 s (bands at 28 k-points) on 4 vCPUs (AMD EPYC), summing to 71 s.", "Together these used 33 vCPU-minutes."]}}